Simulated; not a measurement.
{"formula": "Y2Ag3ScS6", "space_group": "C2/m", "property": "orbital make-up of the electronic states", "method": {"name": "r²SCAN, with Löwdin's projections of the states", "program": "our DFT code", "known_error": "In our tests on 61 crystals, our DFT code and VASP agreed within 0.05 eV on a centre and 1 point on a share nine times in ten, but another choice of orbitals often changes a share by 10 to 60% of itself, and typically moves a centre by 0.1 eV, or by 0.3 for an early metal's d and 0.7 for a metal's p."}, "notes": ["Our DFT code projects the states on free atoms' orbitals, made orthogonal by Löwdin's method, and our own script averages over energy, so counts and shares are approximate.", "A shell's centre is the mean energy of the middle 80% of its filled states, over all its element's atoms, and its marks are the means around their 10% and 90% points. Its count includes its share of the bonds, so a formally empty shell has one too.", "The shares of the highest filled and the lowest empty state are means over any states that are degenerate with them. Those within 0.3 eV can differ, since a flatter band nearby can outweigh that state.", "The rest of the states lies in shells that aren't named, such as most elements' outer s, or in no orbital, as between the atoms. Most metals' empty p shells aren't projected on, so their neighbours' counts and shares take in part of that weight.", "The d shells of Y and Sc are wide enough to take in part of the neighbours' states, so their weight in the filled states can be too high.", "The remaining notes are on the crystal's structure and ground state.", "r²SCAN puts Cu's and Ag's filled d levels too high, so such a compound's gap is typically 0.6 to 1.1 eV too narrow, and can close."], "caution": "The crystal's structure or ground state is in some doubt; see the notes after the results.", "structure": {"cell": {"a": 15.655, "b": 3.93, "c": 8.898, "beta": 104.52}, "sites": [["Ag", "2a", 0, 0, 0], ["Ag", "4i", 0.332, 0, 0.706], ["Y", "4i", 0.3379, 0, 0.1757], ["Sc", "2c", 0, 0, 0.5], ["S", "4i", 0.1584, 0, 0.0422], ["S", "4i", 0.1689, 0, 0.6191], ["S", "4i", 0.4871, 0, 0.6903]], "relaxed_in": "r²SCAN", "starting_structure": "a calculated one from the Alexandria database"}, "values": {"filled_shells": {"Ag 4d": {"electrons_per_atom": 9.8, "centre_eV": -3.23, "lower_mark_eV": -4.4, "upper_mark_eV": -1.6}, "Y 4d": {"electrons_per_atom": 1.8, "centre_eV": null, "lower_mark_eV": null, "upper_mark_eV": -1.4}, "Sc 3d": {"electrons_per_atom": 1.6, "centre_eV": null, "lower_mark_eV": null, "upper_mark_eV": -1.1}, "S 3p": {"electrons_per_atom": 4.9, "centre_eV": -2.71, "lower_mark_eV": -4.6, "upper_mark_eV": -1.0}}, "shares_within_0.3_eV_of_the_valence_band_top_percent": {"S 3p": 67, "Ag 4d": 24, "Y 4d": 1, "Sc 3d": 1, "the rest": 6}, "shares_within_0.3_eV_of_the_conduction_band_bottom_percent": {"Sc 3d": 51, "Y 4d": 27, "S 3p": 8, "Ag 4d": 1, "the rest": 13}, "shares_of_the_highest_filled_state_percent": {"S 3p": 68, "Ag 4d": 25, "Y 4d": 1, "the rest": 6}, "shares_of_the_lowest_empty_state_percent": {"Y 4d": 42, "Sc 3d": 35, "S 3p": 10, "Ag 4d": 1, "the rest": 12}}, "ground_state": {"method": "r²SCAN", "program": "our DFT code", "energy_above_hull_meV_per_atom": 38, "magnetic_order": "none"}, "notes_on_the_results": {"notes": ["Part of Y 4d lies far down, among the s bands, which pull its lower mark down to −12.3 eV, and can pull its centre too, which comes out at −4.01 eV, so neither is given as a value.", "Part of Sc 3d lies far down, among the s bands, which pull its lower mark down to −9.2 eV, and can pull its centre too, which comes out at −2.95 eV, so neither is given as a value.", "Energies are from the valence-band top, and states are counted down to −12 eV, or −17 for Y 4d, Sc 3d and S 3p. A shell may have gaps between its marks, so its centre is a mean and needn't be a level. Weight in a distant band can pull a mark far out, and the centre too.", "The remaining notes are on the crystal's structure and ground state.", "The crystal's relaxation moved far from the starting structure."]}, "run_times": {"this_property": ["Our DFT code, r²SCAN single point with density of states (12 atoms, 147 k-points, 1,575-point k-mesh for the density of states): 53 s on 16 vCPUs (AMD EPYC)."]}}